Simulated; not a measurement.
{"title": "Co-reactant's ligand exchange, on amorphous Ta₂O₅ with 4.7 OH per nm²: first HfCl₄ binds at O–H and loses Cl as HCl; and in this step H₂O replaces the grafted group's Cl with OH, releasing HCl", "sort": "co-reactant's ligand exchange", "process": "Steps of this sort occur in a co-reactant's half-cycle of atomic layer deposition. These molecules and this surface are one of many combinations that were calculated for comparison, and need not be a working process.", "equation": "O–HfCl₃* + H₂O → O–HfCl₂(OH)* + HCl", "notation": "A star marks what is bound to the surface. The atoms before a grafted atom count the surface's hydrogens that its ligands have taken, and it may be bonded to more.", "surface": "amorphous Ta₂O₅ with 4.7 OH per nm², carrying the product of O–H* + HfCl₄ → O–HfCl₃* + HCl. Its Hf atom is bonded to two O and one OH of the face's own", "molecules": ["HfCl₄, hafnium tetrachloride", "H₂O, water", "HCl, hydrogen chloride"], "series": [{"series": "on several surfaces: first HfCl₄ binds at X–H and loses Cl as HCl; and in this step H₂O replaces the grafted group's Cl with OH, releasing HCl", "what_changes": "the surface", "here": "amorphous Ta₂O₅ with 4.7 OH per nm²"}, {"series": "on amorphous Ta₂O₅ with 4.7 OH per nm²: first MCl₄ binds at O–H and loses Cl as HCl; and in this step H₂O replaces the grafted group's Cl with OH, releasing HCl", "what_changes": "the central atom M", "here": "Hf"}, {"series": "on amorphous Ta₂O₅ with 4.7 OH per nm²: first HfL₄ binds at O–H and loses L as HL; and in this step H₂O replaces the grafted group's L with OH, releasing HL", "what_changes": "the ligand L", "here": "Cl"}], "method": {"slab": "The slab was cut from a glass that the learned potential PET-MAD-S 1.6 quenched from the melt, and that r²SCAN+rVV10 relaxed to zero stress. Its lower part is held, and carries three split water molecules. That potential placed the water, and annealed the slab, and r²SCAN+rVV10 then chose among several forms. This is one patch of 1.3 nm² of one glass, whose sites differ from each other and from other patches'. For this record DFT relaxed all but the 49 held atoms of the slab's 105 (HfTa₂₄H₁₁O₆₆Cl₃), in a periodic cell of 11.13 by 11.42 Å at 92° (1.27 nm²) that is 27.5 Å high.", "dft": "Plane-wave PAW DFT in our DFT code, with a cutoff of 540 eV (around which the plane waves fade out), the Γ point alone, Gaussian smearing of 0.01 eV and a dipole correction. Each gas is one molecule in a box, at the same cutoff. Structures were converged on r²SCAN+rVV10's own forces, to 0.03 eV/Å unless a doubt says otherwise, by our optimiser, in which a learned potential only chooses the next point. Each energy is then a single point with a search for lower electronic states, magnetic ones included. The values in HSE06-D3(BJ), rev-vdW-DF2, RPBE and ωB97M-V are such single points on r²SCAN+rVV10's structures, and not those methods' own minima or saddles. RPBE has no dispersion term, so can put a state that dispersion binds, as it does a large adsorbed molecule, far too high.", "search": "Paths were searched with the potential PET-MAD (PET-MAD-S 1.6, learned from r²SCAN without spin), with D3(BJ) added. From 11 choices of reacting atoms it relaxed 266 poses with the bonds half made, tried to climb from 52 of them to saddles, and drove the bonds from 20 other starts, and found 15 paths, repeats included. The choices were of these sorts: at the grafted Hf, with the molecule's hydrogen going straight to the Cl; at the grafted Hf, with the molecule's proton passed on by an OH bonded to two Ta; at the grafted Hf, with the molecule's proton passed on by an OH bonded to one Ta; at the grafted Hf, with the molecule's proton passed on by an OH bonded to one Hf and one Ta. A second learned potential made 170 further searches for saddles and relaxed 200 poses of the adsorbed gas. 7 of the lowest paths were then tried in DFT. The record gives one that runs downhill from the gas if there is one, and otherwise the lowest, preferring those without side reactions. Each saddle has a negative curvature in DFT, and was followed down on both sides. A lower path, or another reaction altogether, may exist. Any barrier between the gas and the path's start wasn't searched for in DFT.", "zero_point_terms": "They are harmonic, from the vibrations of 11 atoms at and around the reacting bonds, with all the others held. Each is for r²SCAN+rVV10's own states, and needn't suit a method whose value is between others. ", "warnings": "The optimiser's points go through the program's interface for dynamics, which can warn of a trajectory's energy whenever the search jumps to an unrelated structure. A real change of electronic state at a given structure shows against its single point, and is then listed as a doubt."}, "known_errors": ["This sort of step missed our check against measurements. Against 4 measured apparent activation energies, of silanes with silica's OH and of water with Al–CH₃, with zero-point terms added, r²SCAN+rVV10 was off by 0.27 eV on average (31% of their mean size), and too low in 2. On the same structures the error was 0.26 eV (30%) in HSE06-D3(BJ), 0.28 eV (33%) in rev-vdW-DF2, 0.48 eV (56%) in RPBE. Of 5 differences over 0.3 eV between those cases, r²SCAN+rVV10 had the right sign in 3, and was off by 0.45 eV (55%) on average. One reference was measured in supercritical CO₂, and one is our slope through two measured rates. No barrier of a metal precursor, or on a nitride, was checked. As a rough test of energies, one molecule's ligand exchanges in r²SCAN+rVV10 released this share of a whole cycle's measured heat, which includes the film's condensation: 72% for Al₂O₃.", "In 97 random steps of this kind, searched with one potential, a second search with twice the tries found a path more than 0.1 eV lower, or one with no barrier, in 16, where barriers averaged 0.9 eV. Three slower ones hadn't ended, and neither search can find a mechanism that wasn't among its routes.", "On our structures, mostly of non-metals, VASP's single points repeated 133 of r²SCAN+rVV10's barriers to 0.008 eV on average (1% of their mean size), and 159 reaction energies to 0.012 eV (1%). A finer k-mesh moved such values by under 0.01 eV on average (under 1%), and by 0.17 eV at most.", "Energies are electronic ones, extrapolated to no smearing, with no zero-point, thermal or entropy terms and no spin–orbit coupling. They hold for this slab and coverage, and the slab's size wasn't varied for this case."], "doubts": ["Some of these results are doubtful; see the notes after them."], "reacting_bonds": {"site_and_mechanism": "at the grafted Hf, with the molecule's hydrogen going straight to the Cl", "bonds_to_form": ["H107–Cl104", "Hf102–O106"], "bonds_to_break": ["O106–H107"], "bonds_free_to_break_or_stay": ["Hf102–Cl104"]}, "outcome": "Two saddles were found on the path. The path's largest rise is from the adsorbed complex to the products apart.", "values": [{"quantity": "barrier", "definition": "The energy of saddle 1 less that of the adsorbed complex. It's the path's largest rise from a minimum to a later saddle. The path itself starts 0.36 eV above the latter, and no barrier between those two was calculated. In HSE06-D3(BJ), RPBE and ωB97M-V, another of the path's saddles or minima gives a larger value, which is the one given.", "eV": {"r²SCAN+rVV10": 0.84, "HSE06-D3(BJ)": 0.85, "rev-vdW-DF2": 0.73, "RPBE": 0.62, "ωB97M-V": 1.03}, "agreement": "The slab's 4 methods with dispersion span 0.30 eV, or 36% of r²SCAN+rVV10's value.", "zero_point_term_to_add_eV": {"r²SCAN+rVV10": -0.03}}, {"quantity": "saddle's energy from the gas", "definition": "The energy of saddle 1 less that of the reactants apart. It's negative where the saddle lies below the gas's level. In HSE06-D3(BJ), RPBE and ωB97M-V, another of the path's saddles or minima gives a larger value, which is the one given.", "eV": {"r²SCAN+rVV10": -0.12, "HSE06-D3(BJ)": -0.03, "rev-vdW-DF2": -0.07, "RPBE": 0.25, "ωB97M-V": 0.07}, "agreement": "The slab's 4 methods with dispersion disagree on the sign, and span 0.19 eV, or 158% of r²SCAN+rVV10's value. RPBE, without dispersion, has the opposite sign to r²SCAN+rVV10.", "zero_point_term_to_add_eV": {"r²SCAN+rVV10": 0.08}}, {"quantity": "reverse barrier, out of an earlier well, with further reactions", "definition": "The energy of saddle 1 less that of intermediate 1. It's the largest such rise on the way back from the path's end. Intermediate 1 comes before the step's own change is complete, and from the path's end back to it the largest rise is only 0.04 eV in r²SCAN+rVV10. It isn't that of the equation as written, since other bonds have changed too (in intermediate 1, O97–H108 formed, and O106–H108 parted).", "eV": {"r²SCAN+rVV10": 0.72, "HSE06-D3(BJ)": 0.65, "rev-vdW-DF2": 0.68, "RPBE": 0.62, "ωB97M-V": 0.69}, "agreement": "The slab's 4 methods with dispersion span 0.07 eV, or 10% of r²SCAN+rVV10's value.", "zero_point_term_to_add_eV": {"r²SCAN+rVV10": 0.02}}, {"quantity": "largest rise", "definition": "Each method's own largest rise from one state to a later one, between the reactants and the products, among the states that it calculated. In r²SCAN+rVV10 it's from the adsorbed complex to the products apart.", "eV": {"r²SCAN+rVV10": 1.29, "HSE06-D3(BJ)": 1.31, "rev-vdW-DF2": 1.1, "RPBE": 0.66, "ωB97M-V": 1.3}, "agreement": "The slab's 4 methods with dispersion span 0.21 eV, or 16% of r²SCAN+rVV10's value.", "zero_point_term_to_add_eV": {"r²SCAN+rVV10": -0.18}}, {"quantity": "adsorption energy", "definition": "The energy of the adsorbed complex less that of the reactants apart. It's negative where the gas binds, before it reacts. Only places near the reacting sites were searched.", "eV": {"r²SCAN+rVV10": -0.95, "HSE06-D3(BJ)": -0.88, "rev-vdW-DF2": -0.8, "RPBE": -0.38, "ωB97M-V": -0.96}, "agreement": "The slab's 4 methods with dispersion agree on the sign, and span 0.16 eV, or 17% of r²SCAN+rVV10's value. RPBE, without dispersion, has the same sign as r²SCAN+rVV10.", "zero_point_term_to_add_eV": {"r²SCAN+rVV10": 0.11}}, {"quantity": "reaction energy", "definition": "The energy of the products apart less that of the reactants apart. It's negative where the step releases energy. The surface after was relaxed from this path's end, and may not be in its lowest form.", "eV": {"r²SCAN+rVV10": 0.34, "HSE06-D3(BJ)": 0.43, "rev-vdW-DF2": 0.3, "RPBE": 0.26, "ωB97M-V": 0.35}, "agreement": "The slab's 4 methods with dispersion agree on the sign, and span 0.13 eV, or 38% of r²SCAN+rVV10's value. RPBE, without dispersion, has the same sign as r²SCAN+rVV10.", "zero_point_term_to_add_eV": {"r²SCAN+rVV10": -0.07}}, {"quantity": "reaction energy to the lowest product found", "definition": "The same equation's energy, to the lowest product of a separate search over sites and conformers, which a learned potential proposed and DFT relaxed. No path to that product was calculated. This case's series take this value. Its route or site, before it relaxed: at the grafted Hf, with the molecule's proton passed on by an OH bonded to one Ta. In it O94 is bonded to H107, Ta77 and Hf102; Hf102 is bonded to O106, O84, O100, O94, Cl105 and Cl104; O106 is bonded to H108 and Hf102; H107 is bonded to O94.", "eV": {"r²SCAN+rVV10": 0.11, "HSE06-D3(BJ)": 0.19, "rev-vdW-DF2": 0.1, "RPBE": -0.08, "ωB97M-V": 0.13}, "agreement": "The slab's 4 methods with dispersion agree on the sign, and span 0.09 eV, or 82% of r²SCAN+rVV10's value. RPBE, without dispersion, has the opposite sign to r²SCAN+rVV10."}, {"quantity": "reaction energy before anything leaves, with further reactions", "definition": "The energy of the path's end less that of the reactants apart. It isn't that of the equation as written, since other bonds have changed too (in the path's end, Cl104–H107 parted).", "eV": {"r²SCAN+rVV10": -0.16, "HSE06-D3(BJ)": -0.08, "rev-vdW-DF2": -0.15, "RPBE": 0.13, "ωB97M-V": 0.08}, "agreement": "The slab's 4 methods with dispersion disagree on the sign, and span 0.24 eV, or 150% of r²SCAN+rVV10's value. RPBE, without dispersion, has the opposite sign to r²SCAN+rVV10.", "zero_point_term_to_add_eV": {"r²SCAN+rVV10": 0.01}}, {"quantity": "desorption energy of what leaves, with further reactions", "definition": "The energy of the products apart less that of the path's end. It includes the surface's relaxation afterwards, and no barrier to it was searched for. It isn't that of the equation as written, since other bonds have changed too (in the path's end, Cl104–H107 parted).", "eV": {"r²SCAN+rVV10": 0.5, "HSE06-D3(BJ)": 0.51, "rev-vdW-DF2": 0.44, "RPBE": 0.13, "ωB97M-V": 0.27}, "agreement": "The slab's 4 methods with dispersion agree on the sign, and span 0.24 eV, or 48% of r²SCAN+rVV10's value. RPBE, without dispersion, has the same sign as r²SCAN+rVV10.", "zero_point_term_to_add_eV": {"r²SCAN+rVV10": -0.08}}], "rate_constants": {"about": "log₁₀ of rates in s⁻¹ over one saddle at one site, by harmonic transition-state theory. Each takes its method's energies, and r²SCAN+rVV10's quantum vibrations of the atoms that the zero-point terms cover, with those under 50 cm⁻¹ raised to that. The spread is that of the methods with dispersion. It isn't the whole error, since tunnelling, other paths, anharmonic motion and the other atoms' entropy are left out. None is given where a barrier is too low for the theory, or from a molecule that the method binds by under 3kT. They haven't been checked against measurements, and aren't rates of growth or etching.", "tables": [{"of": "From the gas over saddle 1. It's for a free site and an ideal gas at 1 Torr, and holds while adsorbed molecules mostly desorb again. None is given where they would mostly fill the site. In HSE06-D3(BJ) and ωB97M-V another saddle or minimum gives a larger rise, so there the step is probably slower. The products lie above this saddle, so the whole step can be far slower.", "rates": [{"celsius": 100, "log10_per_second": {"r²SCAN+rVV10": null, "HSE06-D3(BJ)": null, "rev-vdW-DF2": 2.3, "RPBE": -1.6, "ωB97M-V": null}}, {"celsius": 200, "log10_per_second": {"r²SCAN+rVV10": 2.7, "HSE06-D3(BJ)": 2.3, "rev-vdW-DF2": 2.3, "RPBE": -0.8, "ωB97M-V": 2.3}, "spread_in_decades": 0.4}, {"celsius": 300, "log10_per_second": {"r²SCAN+rVV10": 2.7, "HSE06-D3(BJ)": 2.3, "rev-vdW-DF2": 2.3, "RPBE": -0.3, "ωB97M-V": 2.3}, "spread_in_decades": 0.4}, {"celsius": 400, "log10_per_second": {"r²SCAN+rVV10": 2.6, "HSE06-D3(BJ)": 2.3, "rev-vdW-DF2": 2.3, "RPBE": 0.2, "ωB97M-V": 2.4}, "spread_in_decades": 0.3}]}, {"of": "From the adsorbed complex over saddle 1. The molecule can desorb instead, so this doesn't rank gases by how readily they react. In HSE06-D3(BJ) and ωB97M-V another saddle or minimum gives a larger rise, so there the step is probably slower. The products lie above this saddle, so the whole step can be far slower.", "rates": [{"celsius": 100, "log10_per_second": {"r²SCAN+rVV10": 1.6, "HSE06-D3(BJ)": 2.0, "rev-vdW-DF2": 3.1, "RPBE": 4.9, "ωB97M-V": 1.1}, "spread_in_decades": 2.0}, {"celsius": 200, "log10_per_second": {"r²SCAN+rVV10": 4.0, "HSE06-D3(BJ)": 4.3, "rev-vdW-DF2": 5.1, "RPBE": 6.6, "ωB97M-V": 3.6}, "spread_in_decades": 1.5}, {"celsius": 300, "log10_per_second": {"r²SCAN+rVV10": 5.5, "HSE06-D3(BJ)": 5.7, "rev-vdW-DF2": 6.4, "RPBE": 7.6, "ωB97M-V": 5.1}, "spread_in_decades": 1.3}, {"celsius": 400, "log10_per_second": {"r²SCAN+rVV10": 6.6, "HSE06-D3(BJ)": 6.8, "rev-vdW-DF2": 7.3, "RPBE": 8.4, "ωB97M-V": 6.3}, "spread_in_decades": 1.0}]}]}, "notes": ["Where two minima follow each other on the path, the saddle between them wasn't located. They can differ in conformation or in bonding."], "states": {"about": "All of these are r²SCAN+rVV10's, unless a key names another method. An atom's number is its place in the cell, and a bonded neighbour is any atom within about 1.3 times the sum of the covalent radii, which at a saddle can be a mere contact. Energies count from the surface before the step, with any arriving gas far away. An imaginary wavenumber is from DFT's curvature along a direction that the optimiser's model gave, so its size is a lower limit. Stiff vibrations are the harmonic ones above 1300 cm⁻¹, of the atoms around the reacting bonds alone. A slab's gap and edges are those of the whole thin slab at its k-points, surface states and underside included, so they aren't the material's own. Where a molecule has no bound empty level, its LUMO is a state of its box. The dipole is the whole cell's, and is positive where its positive end is on top.", "in_order": [{"state": "the surface before the step", "is": "a minimum", "lengths_Å": {"Hf102–Cl104": 2.4}, "stiff_vibrations_per_cm": [3346], "bonded_neighbours_Å": {"Hf102": "O84 2.11, O100 2.12, O64 2.28, Cl105 2.36, Cl104 2.40, Cl103 2.40", "Cl104": "Hf102 2.40"}, "bader_charges_e": {"Hf102": 2.6, "Cl104": -0.67}, "gap_eV": {"r²SCAN+rVV10": 3.72, "HSE06-D3(BJ)": 4.81}, "band_edges_from_the_vacuum_eV": {"r²SCAN+rVV10": {"highest_filled": -7.86, "lowest_empty": -4.14}, "HSE06-D3(BJ)": {"highest_filled": -8.64, "lowest_empty": -3.83}}, "dipole_e_Å": -0.51}, {"state": "the arriving gas", "is": "a molecule of H₂O", "lengths_Å": {"O106–H107": 0.96}, "stiff_vibrations_per_cm": [1642, 3811, 3913], "bonded_neighbours_Å": {"O106": "H107 0.96, H108 0.96", "H107": "O106 0.96"}, "bader_charges_e": {"O106": -1.13, "H107": 0.57}, "homo_lumo_gap_eV": {"r²SCAN+rVV10": 7.22, "HSE06-D3(BJ)": 7.97}}, {"state": "the adsorbed complex", "is": "a minimum off the path, the lowest that was found with the gas whole, which may lie at another site", "energy_eV": -0.95, "lengths_Å": {"O106–H107": 0.96, "O106–Ta60": 2.3, "H108–Ta60": 2.81}, "stiff_vibrations_per_cm": [1597, 3374, 3743, 3851], "bonded_neighbours_Å": {"Ta60": "O50 1.88, O78 1.92, O69 1.95, O53 1.96, O70 2.03, O106 2.30", "O106": "H107 0.96, H108 0.96, Ta60 2.30", "H107": "O106 0.96", "H108": "O106 0.96"}, "bader_charges_e": {"Ta60": 3.04, "O106": -1.18, "H107": 0.62, "H108": 0.62, "sum over the atoms from the gas": 0.07}, "gap_eV": {"r²SCAN+rVV10": 3.73, "HSE06-D3(BJ)": 4.82}, "dipole_e_Å": -0.32, "other_bonds_since_the_reactants": "Ta60–O106 formed"}, {"state": "the path's start", "is": "a minimum", "energy_eV": -0.59, "lengths_Å": {"H107–Cl104": 2.85, "Hf102–O106": 3.92, "O106–H107": 0.96, "Hf102–Cl104": 2.41}}, {"state": "saddle 1", "is": "a saddle", "energy_eV": -0.12, "lengths_Å": {"H107–Cl104": 2.69, "Hf102–O106": 3.01, "O106–H107": 0.96, "Hf102–Cl104": 2.45}, "angles_deg": {"O106–H107–Cl104": 101, "Hf102–Cl104–H107": 82, "H107–O106–Hf102": 104, "Cl104–Hf102–O106": 66}, "imaginary_wavenumber_per_cm": 103, "stiff_vibrations_per_cm": [1650, 3229, 3607, 3852], "bonded_neighbours_Å": {"Hf102": "O100 2.12, O84 2.20, O64 2.21, Cl105 2.37, Cl103 2.42, Cl104 2.45", "Cl104": "Hf102 2.45", "O106": "H107 0.96, H108 0.99", "H107": "O106 0.96"}, "bader_charges_e": {"Hf102": 2.61, "Cl104": -0.69, "O106": -1.24, "H107": 0.6}, "gap_eV": {"r²SCAN+rVV10": 3.69, "HSE06-D3(BJ)": 4.66}, "dipole_e_Å": -0.46}, {"state": "intermediate 1", "is": "a minimum", "energy_eV": -0.84, "lengths_Å": {"H107–Cl104": 2.79, "Hf102–O106": 2.01, "O106–H107": 0.97, "Hf102–Cl104": 2.55}, "stiff_vibrations_per_cm": [1393, 2173, 3709, 3836], "bonded_neighbours_Å": {"Hf102": "O106 2.01, O100 2.08, O64 2.25, Cl105 2.34, Cl103 2.44, Cl104 2.55", "Cl104": "Hf102 2.55, Ta72 2.66", "O106": "H107 0.97, Hf102 2.01", "H107": "O106 0.97"}, "bader_charges_e": {"Hf102": 2.63, "Cl104": -0.7, "O106": -1.26, "H107": 0.62}, "gap_eV": {"r²SCAN+rVV10": 3.81, "HSE06-D3(BJ)": 4.87}, "dipole_e_Å": -0.45, "other_bonds_since_the_reactants": "Ta72–Cl104 and O97–H108 formed, and O84–Hf102 and O106–H108 parted"}, {"state": "intermediate 2", "is": "a minimum", "energy_eV": -0.56, "lengths_Å": {"H107–Cl104": 1.87, "Hf102–O106": 2.16, "O106–H107": 1.01, "Hf102–Cl104": 4.3}, "other_bonds_since_the_reactants": "Ta72–Cl104 formed"}, {"state": "saddle 2", "is": "a saddle", "energy_eV": -0.12, "lengths_Å": {"H107–Cl104": 1.66, "Hf102–O106": 2.09, "O106–H107": 1.11, "Hf102–Cl104": 4.52}, "angles_deg": {"O106–H107–Cl104": 173, "Hf102–Cl104–H107": 16, "H107–O106–Hf102": 133, "Cl104–Hf102–O106": 25}, "imaginary_wavenumber_per_cm": 42, "stiff_vibrations_per_cm": [1463, 1620, 3350, 3681], "bonded_neighbours_Å": {"Hf102": "O84 2.07, O106 2.09, O100 2.12, O64 2.29, Cl105 2.36, Cl103 2.37", "Cl104": "H107 1.66", "O106": "H108 0.97, H107 1.11, Hf102 2.09", "H107": "O106 1.11, Cl104 1.66"}, "bader_charges_e": {"Hf102": 2.64, "Cl104": -0.68, "O106": -1.24, "H107": 0.59}, "gap_eV": {"r²SCAN+rVV10": 2.95, "HSE06-D3(BJ)": 3.88}, "dipole_e_Å": -0.79}, {"state": "the path's end", "is": "a minimum", "energy_eV": -0.16, "lengths_Å": {"H107–Cl104": 1.61, "Hf102–O106": 2.08, "O106–H107": 1.14, "Hf102–Cl104": 4.36}, "stiff_vibrations_per_cm": [1464, 3305, 3764], "bonded_neighbours_Å": {"Hf102": "O84 2.07, O106 2.08, O100 2.12, O64 2.30, Cl105 2.35, Cl103 2.38", "Cl104": "H107 1.61", "O106": "H108 0.97, H107 1.14, Hf102 2.08", "H107": "O106 1.14, Cl104 1.61"}, "bader_charges_e": {"Hf102": 2.64, "Cl104": -0.63, "O106": -1.24, "H107": 0.57}, "gap_eV": {"r²SCAN+rVV10": 3.02, "HSE06-D3(BJ)": 3.96}, "dipole_e_Å": -0.86}, {"state": "the surface after the step", "is": "a minimum", "lengths_Å": {"Hf102–O106": 1.92}, "stiff_vibrations_per_cm": [3389, 3875], "bonded_neighbours_Å": {"Hf102": "O106 1.92, O100 2.14, O84 2.20, O64 2.27, Cl105 2.38, Cl103 2.42", "O106": "H108 0.96, Hf102 1.92"}, "bader_charges_e": {"Hf102": 2.64, "O106": -1.23}, "gap_eV": {"r²SCAN+rVV10": 3.72, "HSE06-D3(BJ)": 4.78}, "band_edges_from_the_vacuum_eV": {"r²SCAN+rVV10": {"highest_filled": -7.83, "lowest_empty": -4.1}, "HSE06-D3(BJ)": {"highest_filled": -8.58, "lowest_empty": -3.8}}, "dipole_e_Å": -0.49}, {"state": "the leaving gas", "is": "a molecule of HCl", "lengths_Å": {"H107–Cl104": 1.28}, "stiff_vibrations_per_cm": [2970], "bonded_neighbours_Å": {"Cl104": "H107 1.28", "H107": "Cl104 1.28"}, "bader_charges_e": {"Cl104": -0.29, "H107": 0.29}, "homo_lumo_gap_eV": {"r²SCAN+rVV10": 7.77, "HSE06-D3(BJ)": 8.29}}]}, "structures": {"about": "Positions in Å of the reacting groups and the atoms that hold them, with the vacuum along +z. The slab is periodic in its plane, so two bonded atoms may be printed a cell apart. The minima and saddles are r²SCAN+rVV10's.", "the path's start": "O64 5.72 7.20 15.45; O84 5.43 9.60 16.18; O100 3.71 8.01 17.01; Hf102 5.70 8.06 17.60; Cl103 8.09 8.23 17.91; Cl104 5.61 5.74 18.26; Cl105 5.15 9.09 19.66; O106 2.23 6.27 17.97; H107 2.78 5.83 18.63; H108 2.20 5.65 17.19", "saddle 1": "O64 5.63 7.07 15.50; O84 5.50 9.51 16.13; O100 3.65 8.20 17.01; Hf102 5.67 7.84 17.56; Cl103 7.94 8.55 18.04; Cl104 6.45 5.59 18.13; Cl105 4.99 8.61 19.70; O106 3.45 5.84 17.94; H107 3.83 5.19 18.54; H108 3.08 5.37 17.16", "saddle 2": "O64 5.67 7.17 15.39; O84 5.26 9.51 16.25; O100 3.46 7.78 16.76; Hf102 5.43 7.90 17.55; Cl103 7.76 7.71 17.91; Cl104 6.24 3.69 18.97; Cl105 4.85 8.92 19.59; O106 5.00 5.88 17.84; H107 5.54 5.05 18.35; H108 4.35 5.44 17.27", "the path's end": "O64 5.71 7.19 15.40; O84 5.25 9.53 16.25; O100 3.53 7.72 16.78; Hf102 5.49 7.94 17.56; Cl103 7.83 7.91 17.93; Cl104 6.69 4.35 19.71; Cl105 4.84 8.95 19.59; O106 5.25 5.91 17.95; H107 5.84 5.28 18.70; H108 4.69 5.32 17.43"}, "notes_on_the_results": {"doubts": ["By intermediate 1, O97–H108 formed, and O106–H108 parted too. The equation doesn't show that, and the energies include it.", "By the path's end, Cl104–H107 parted too. The equation doesn't show that, and the energies include it.", "Another proposed path, which might be lower, came to nothing in DFT. The path has a hump, at which no saddle was found.", "In the adsorbed complex, from which the barrier counts, the gas is bonded to Ta60 and not to the reacting site. It binds there by 0.95 eV in r²SCAN+rVV10, so much of that value may be its release, and not the reaction's own barrier."]}, "run_times": ["search for the lowest product with the learned potential PET-MAD and D3(BJ), 2 runs (107 to 108 atoms): 436 to 683 s each on 16 vCPUs (AMD EPYC).", "first guesses at the step's saddles with the learned potential PET-MAD and D3(BJ), 2 runs (107 to 108 atoms): 385 to 544 s each on 16 vCPUs (AMD EPYC, Intel Xeon).", "relaxations with a learned potential, and not DFT, 3 runs (105 to 108 atoms): 33 to 35 s each on one shared H100.", "checks of the proposed structures with the learned potential PET-MAD and D3(BJ), 3 runs (107 to 108 atoms): 38 to 283 s each on 8 vCPUs (AMD EPYC, Intel Xeon).", "r²SCAN+rVV10 relaxation in our DFT code, with the learned potential PET-MAD choosing the steps, 15 runs (102 to 108 atoms): 40 to 190 s each on 16 vCPUs (AMD EPYC, Intel Xeon).", "r²SCAN+rVV10 single point in our DFT code, with a search for lower electronic states, 21 runs (102 to 108 atoms): 98 to 555 s each on 16 vCPUs (AMD EPYC, Intel Xeon).", "r²SCAN+rVV10 relaxation of a molecule in our DFT code, with the learned potential PET-MAD choosing the steps, 3 runs (2 to 5 atoms): 12 to 27 s each on 8 vCPUs (AMD EPYC, Intel Xeon).", "r²SCAN+rVV10 single point of a molecule in our DFT code, with a search for lower electronic states, 3 runs (2 to 5 atoms): 15 to 45 s each on 8 vCPUs (AMD EPYC, Intel Xeon).", "search for the step's paths with the learned potential PET-MAD and D3(BJ) (108 atoms): 8,160 s on 16 vCPUs (Intel Xeon).", "searches for saddles and their ends with a learned potential, and not DFT, 3 runs (108 atoms): 51 to 710 s each on one shared H100.", "turning groups about their bonds, with no energies: 3 s on 4 vCPUs (Intel Xeon).", "r²SCAN+rVV10 search for saddles and their ends in our DFT code, with the learned potential PET-MAD choosing the steps (108 atoms): 5,293 s on 16 vCPUs (Intel Xeon).", "rev-vdW-DF2 single point in our DFT code, with a search for lower electronic states, 3 runs (105 to 108 atoms): 55 to 109 s each on 16 vCPUs (AMD EPYC, Intel Xeon).", "RPBE single point in our DFT code, with a search for lower electronic states, 3 runs (105 to 108 atoms): 43 to 57 s each on 16 vCPUs (AMD EPYC).", "HSE06-D3(BJ) single point in our DFT code, with a search for lower electronic states, 2 runs (106 to 108 atoms): 19 to 33 s each on one H100.", "ωB97M-V single point in our DFT code, with a search for lower electronic states, 2 runs (106 to 108 atoms): 45 to 48 s each on one H100.", "rev-vdW-DF2 single point of a molecule in our DFT code, with a search for lower electronic states, 2 runs (2 to 3 atoms): 11 to 39 s each on 8 vCPUs (AMD EPYC, Intel Xeon).", "RPBE single point of a molecule in our DFT code, with a search for lower electronic states, 2 runs (2 to 3 atoms): 6 to 20 s each on 8 vCPUs (AMD EPYC, Intel Xeon).", "HSE06-D3(BJ) single point of a molecule in our DFT code, with a search for lower electronic states, 2 runs (2 to 3 atoms): 12 to 34 s each on 8 vCPUs (AMD EPYC, Intel Xeon).", "ωB97M-V single point of a molecule in our DFT code, with a search for lower electronic states, 2 runs (2 to 3 atoms): 34 to 102 s each on 8 vCPUs (AMD EPYC, Intel Xeon).", "HSE06-D3(BJ) single point in our DFT code, with a search for lower electronic states (105 atoms): 1,171 s on 16 vCPUs (Intel Xeon).", "ωB97M-V single point in our DFT code, with a search for lower electronic states (105 atoms): 3,970 s on 16 vCPUs (Intel Xeon).", "rev-vdW-DF2 single points on 5 structures in our DFT code, with a search for lower electronic states (108 atoms): 426 s on 16 vCPUs (AMD EPYC).", "RPBE single points on 5 structures in our DFT code, with a search for lower electronic states (108 atoms): 438 s on 16 vCPUs (Intel Xeon).", "HSE06-D3(BJ) single points on 5 structures in our DFT code, with a search for lower electronic states (108 atoms): 125 s on one H100.", "ωB97M-V single points on 5 structures in our DFT code, with a search for lower electronic states (108 atoms): 240 s on one H100.", "r²SCAN+rVV10 force constants by finite differences in our DFT code, 7 runs (105 to 108 atoms): 528 to 1,347 s each on 16 vCPUs (AMD EPYC, Intel Xeon).", "r²SCAN+rVV10 force constants by finite differences in our DFT code, 2 runs (2 to 3 atoms): 35 to 76 s each on 8 vCPUs (AMD EPYC, Intel Xeon)."]}